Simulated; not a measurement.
{"formula": "Y2CrCoSi2C", "space_group": "Cm", "property": "plasma frequency and Fermi velocity", "method": {"name": "r²SCAN", "program": "The DFT code and BoltzTraP2 26.3.1", "known_error": "In our tests on 28 metals, its plasma frequencies missed the measured ones by 13% in the median and were mostly too high, most of all in the magnets Fe and FeSn, at 1.7 and 2.6 times the measured."}, "notes": ["BoltzTraP2 interpolated the bands from 516 irreducible k-points. The sums over the Fermi surface are at 300 K, without spin–orbit coupling. The plasma frequency is Drude's, unscreened. All electrons are taken to have one mean free path λ, which isn't calculated. Correlations that make electrons heavier are left out.", "These are the figures of the magnetic order that is given, and can change much with that order.", "The remaining notes are on the crystal's structure and ground state.", "r²SCAN puts the magnetic metals Cr, Fe and Co too low in energy beside many of their compounds, so one that has been made can seem unstable, most of all where that element is among its competing phases.", "r²SCAN can give a metal moments that are too large, or that the real one lacks, and can choose the wrong order."], "structure": {"cell": {"a": 10.698, "b": 3.916, "c": 6.84, "beta": 129.31}, "sites": [["Y", "2a", 0, 0, 0], ["Y", "2a", 0.1237, 0, 0.5843], ["Cr", "2a", 0.3619, 0, 0.1993], ["Co", "2a", 0.7651, 0, 0.3838], ["Si", "2a", 0.4011, 0, 0.5829], ["Si", "2a", 0.7073, 0, 0.9909], ["C", "2a", 0.5626, 0, 0.2924]], "relaxed_in": "r²SCAN", "starting_structure": "a calculated one from the Open Quantum Materials Database"}, "values": {"plasma_frequency_eV": 1.78, "rms_fermi_velocity_1e5_m_per_s": 2.21, "resistivity_times_mean_free_path_1e-16_ohm_m2": 40.0, "lowest_plasma_frequency_eV": 1.38, "highest_plasma_frequency_eV": 2.2, "resistivity_times_mean_free_path_along_best_axis_1e-16_ohm_m2": 26.6, "resistivity_times_mean_free_path_along_worst_axis_1e-16_ohm_m2": 57.3, "spin_polarisation_of_current_percent": 73}, "ground_state": {"method": "r²SCAN", "program": "dft", "energy_above_hull_meV_per_atom": 11, "magnetic_order": "ferrimagnetic"}, "notes_on_the_results": {"notes": ["The plasma frequency is 2.20 eV along b, 1.67 at 19° from the normal to the bc plane and 1.38 at 19° from c, with a root mean square of 1.78.", "The resistivity times λ is 26.6 × 10⁻¹⁶ Ω m² along b, 50.3 at 10° from the normal to the ab plane and 57.3 at 10° from a, with a harmonic mean of 40.0.", "The mean plasma frequency is 1.66 eV for the majority spin and 0.66 eV for the minority spin, which add in squares. In these sums the two spins have 0.26 and 0.14 states per eV and atom, with root-mean-square velocities of 2.55 and 1.38 × 10⁵ m/s. With one relaxation time, the current's spin polarisation is 73%, in favour of the majority spin."]}, "run_times": {"this_property": ["r²SCAN single point with band energies, 3 runs (7 atoms, 1,152 k-points, spin-polarised): from 28 s (bands at 186 k-points) to 48 s (bands at 516 k-points) on 16 vCPUs (AMD EPYC), summing to 2.0 min.", "BoltzTraP2, band interpolation and Boltzmann transport, 2 runs (7 atoms): 7 s (7 bands, 186 irreducible k-points) and 8 s (8 bands, 516 irreducible k-points) on 4 vCPUs (AMD EPYC).", "Together these used 32 vCPU-minutes."]}}